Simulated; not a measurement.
{"formula": "WNi2Ir", "space_group": "I-4m2", "property": "plasma frequency and Fermi velocity", "method": {"name": "r²SCAN", "program": "The DFT code and BoltzTraP2 26.3.1", "known_error": "In our tests on 28 metals, its plasma frequencies missed the measured ones by 13% in the median and were mostly too high, most of all in the magnets Fe and FeSn, at 1.7 and 2.6 times the measured."}, "notes": ["BoltzTraP2 interpolated the bands from 330 irreducible k-points. The sums over the Fermi surface are at 300 K, without spin–orbit coupling. The plasma frequency is Drude's, unscreened. All electrons are taken to have one mean free path λ, which isn't calculated. Correlations that make electrons heavier are left out."], "structure": {"cell": {"a": 3.683, "c": 7.48}, "sites": [["W", "2a", 0, 0, 0], ["Ni", "2b", 0, 0, 0.5], ["Ni", "2c", 0, 0.5, 0.25], ["Ir", "2d", 0, 0.5, 0.75]], "relaxed_in": "r²SCAN", "starting_structure": "a calculated one from the Alexandria database"}, "values": {"plasma_frequency_eV": 4.6, "rms_fermi_velocity_1e5_m_per_s": 4.11, "resistivity_times_mean_free_path_1e-16_ohm_m2": 10.4, "lowest_plasma_frequency_eV": 4.46, "highest_plasma_frequency_eV": 4.86, "resistivity_times_mean_free_path_along_best_axis_1e-16_ohm_m2": 8.86, "resistivity_times_mean_free_path_along_worst_axis_1e-16_ohm_m2": 11.3}, "ground_state": {"method": "r²SCAN", "program": "dft", "energy_above_hull_meV_per_atom": 29, "magnetic_order": "none"}, "notes_on_the_results": {"notes": ["The plasma frequency is 4.46 eV in the ab plane and 4.86 along c, with a root mean square of 4.60. On their own k-mesh, these sums have 0.61 states per eV and atom at the Fermi level.", "The resistivity times λ is 11.3 × 10⁻¹⁶ Ω m² in the ab plane and 8.86 along c, with a harmonic mean of 10.4.", "The remaining notes are on the crystal's structure and ground state.", "The crystal lies 29 meV per atom above another structure of this formula, one from our own calculations in space group Pmn2_1."]}, "run_times": {"this_property": ["r²SCAN single point with band energies, 3 runs (4 atoms, 864 k-points): from 10 s (bands at 153 k-points) to 15 s (bands at 320 k-points) on 4 vCPUs (AMD EPYC), summing to 38 s.", "BoltzTraP2, band interpolation and Boltzmann transport, 2 runs (4 atoms, 4 bands): 5 s (153 irreducible k-points) and 6 s (330 irreducible k-points) on 4 vCPUs (AMD EPYC).", "Together these used 3.3 vCPU-minutes."]}}